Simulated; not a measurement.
{"series": "Ions by the loss of OiPr from Si(OiPr)X3, in the gas", "what_changes": "the ligand X", "about": "These values are gathered from the members' own records, and the series may have further members that aren't given here. A pair of members is compared in the methods that have both. The methods disagree on it if two put it in opposite orders, each by more than any stated margin, and it's otherwise too close to tell if one is within that margin. Signs are counted likewise. A percentage is null where the mean size is within the margin. Agreement between methods doesn't show that they're right.", "quantities": [{"quantity": "the threshold at 0 K of dissociative attachment, with the electron on what is lost, in eV", "methods_and_checks": ["A threshold is the least energy that an electron has to bring for the parts at rest, with no barrier or resonance calculated, and a negative one means that the step gives out energy. Single points in PySCF, in a triple-zeta basis with diffuse functions (quadruple zeta for CCSD(T)), on ωB97X-D3(BJ) structures, with a shared spin–orbit shift and, unless the value is vertical, zero-point energy. A member may never have been made. Each ion has the lowest form that any start reached. Other isomers weren't searched for, and may lie lower. Thresholds of attachment aren't checked against measurements."], "members": [{"member": "e⁻ + SiH3(OiPr) → SiH3 + OiPr⁻ (X = H)", "ωB97M-V": 3.03, "PBE0-D3(BJ)": 2.85, "r²SCAN-D4": 2.74, "B2GP-PLYP-D3(BJ)": 2.99, "CCSD(T)": 2.97}, {"member": "e⁻ + SiMe3(OiPr) → SiMe3 + OiPr⁻ (X = Me)", "ωB97M-V": 3.44, "PBE0-D3(BJ)": 3.19, "r²SCAN-D4": 3.11, "B2GP-PLYP-D3(BJ)": 3.34, "CCSD(T)": 3.37}, {"member": "e⁻ + SiF3(OiPr) → SiF3 + OiPr⁻ (X = F)", "ωB97M-V": 3.77, "PBE0-D3(BJ)": 3.56, "r²SCAN-D4": 3.48, "B2GP-PLYP-D3(BJ)": 3.7, "CCSD(T)": 3.75}, {"member": "e⁻ + SiCl3(OiPr) → SiCl3 + OiPr⁻ (X = Cl)", "ωB97M-V": 3.42, "PBE0-D3(BJ)": 3.19, "r²SCAN-D4": 3.1, "B2GP-PLYP-D3(BJ)": 3.36, "CCSD(T)": 3.41}, {"member": "e⁻ + Si(NMe2)3(OiPr) → Si(NMe2)3 + OiPr⁻ (X = NMe2, dimethylamido)", "ωB97M-V": 3.63, "PBE0-D3(BJ)": 3.35, "r²SCAN-D4": 3.22, "B2GP-PLYP-D3(BJ)": 3.51}, {"member": "e⁻ + Si(OMe)3(OiPr) → Si(OMe)3 + OiPr⁻ (X = OMe, methoxo)", "ωB97M-V": 3.74, "PBE0-D3(BJ)": 3.49, "r²SCAN-D4": 3.39, "B2GP-PLYP-D3(BJ)": 3.64}], "agreement": {"margin": 0.05, "all methods": {"on_each_member's_sign": {"agree": 6, "disagree": 0}, "on_each_pair's_order": {"agree": 13, "disagree": 0, "too_close_to_tell": 2}}, "PBE0-D3(BJ) against ωB97M-V": {"on_each_member's_sign": {"agree": 6, "disagree": 0}, "on_each_pair's_order": {"agree": 13, "disagree": 0, "too_close_to_tell": 2}, "mean_difference": -0.233, "mean_absolute_difference_as_percent_of_the_mean_size": 6.7, "mean_absolute_difference_in_changes_between_members_as_percent_of_their_mean_size": 13.2}, "r²SCAN-D4 against ωB97M-V": {"on_each_member's_sign": {"agree": 6, "disagree": 0}, "on_each_pair's_order": {"agree": 13, "disagree": 0, "too_close_to_tell": 2}, "mean_difference": -0.332, "mean_absolute_difference_as_percent_of_the_mean_size": 9.5, "mean_absolute_difference_in_changes_between_members_as_percent_of_their_mean_size": 16.3}, "B2GP-PLYP-D3(BJ) against ωB97M-V": {"on_each_member's_sign": {"agree": 6, "disagree": 0}, "on_each_pair's_order": {"agree": 13, "disagree": 0, "too_close_to_tell": 2}, "mean_difference": -0.0817, "mean_absolute_difference_as_percent_of_the_mean_size": 2.3, "mean_absolute_difference_in_changes_between_members_as_percent_of_their_mean_size": 11.3}, "CCSD(T) against ωB97M-V": {"on_each_member's_sign": {"agree": 4, "disagree": 0}, "on_each_pair's_order": {"agree": 5, "disagree": 0, "too_close_to_tell": 1}, "mean_difference": -0.04, "mean_absolute_difference_as_percent_of_the_mean_size": 1.2, "mean_absolute_difference_in_changes_between_members_as_percent_of_their_mean_size": 9.8}}}, {"quantity": "the threshold at 0 K of dissociative ionisation, in eV", "methods_and_checks": ["A threshold is the least energy that an electron has to bring for the parts at rest, with no barrier or resonance calculated, and a negative one means that the step gives out energy. Single points in PySCF, in a triple-zeta basis with diffuse functions (quadruple zeta for CCSD(T)), on ωB97X-D3(BJ) structures, with a shared spin–orbit shift and, unless the value is vertical, zero-point energy. A member may never have been made. Each ion has the lowest form that any start reached. Other isomers weren't searched for, and may lie lower. The check that follows covers only the members that are marked as within it. On 16 measured thresholds of dissociative ionisation (of halomethanes, three hydrides and three carbonyls), ωB97M-V is off by a mean of 0.25 eV (2.1%), which passes the limit of 3% that was set beforehand, as do its trends."], "members": [{"member": "e⁻ + SiH3(OiPr) → SiH3⁺ + OiPr + 2 e⁻ (X = H)", "ωB97M-V": 12.73, "PBE0-D3(BJ)": 12.7, "r²SCAN-D4": 12.75, "B2GP-PLYP-D3(BJ)": 12.78, "CCSD(T)": 12.9}, {"member": "e⁻ + SiMe3(OiPr) → SiMe3⁺ + OiPr + 2 e⁻ (X = Me)", "ωB97M-V": 11.21, "PBE0-D3(BJ)": 11.06, "r²SCAN-D4": 11.08, "B2GP-PLYP-D3(BJ)": 11.28, "CCSD(T)": 11.46}, {"member": "e⁻ + SiF3(OiPr) → SiF3⁺ + OiPr + 2 e⁻ (X = F)", "ωB97M-V": 14.5, "PBE0-D3(BJ)": 14.43, "r²SCAN-D4": 14.4, "B2GP-PLYP-D3(BJ)": 14.58, "CCSD(T)": 14.66}, {"member": "e⁻ + SiCl3(OiPr) → SiCl3⁺ + OiPr + 2 e⁻ (X = Cl)", "ωB97M-V": 12.9, "PBE0-D3(BJ)": 12.78, "r²SCAN-D4": 12.75, "B2GP-PLYP-D3(BJ)": 12.97, "CCSD(T)": 13.07}, {"member": "e⁻ + Si(NMe2)3(OiPr) → Si(NMe2)3⁺ + OiPr + 2 e⁻ (X = NMe2, dimethylamido)", "ωB97M-V": 10.13, "PBE0-D3(BJ)": 9.96, "r²SCAN-D4": 9.91, "B2GP-PLYP-D3(BJ)": 10.09}, {"member": "e⁻ + Si(OMe)3(OiPr) → Si(OMe)3⁺ + OiPr + 2 e⁻ (X = OMe, methoxo)", "ωB97M-V": 11.42, "PBE0-D3(BJ)": 11.29, "r²SCAN-D4": 11.27, "B2GP-PLYP-D3(BJ)": 11.4}], "agreement": {"margin": 0.05, "all methods": {"on_each_member's_sign": {"agree": 6, "disagree": 0}, "on_each_pair's_order": {"agree": 14, "disagree": 0, "too_close_to_tell": 1}}, "PBE0-D3(BJ) against ωB97M-V": {"on_each_member's_sign": {"agree": 6, "disagree": 0}, "on_each_pair's_order": {"agree": 15, "disagree": 0}, "mean_difference": -0.112, "mean_absolute_difference_as_percent_of_the_mean_size": 0.9, "mean_absolute_difference_in_changes_between_members_as_percent_of_their_mean_size": 3.4}, "r²SCAN-D4 against ωB97M-V": {"on_each_member's_sign": {"agree": 6, "disagree": 0}, "on_each_pair's_order": {"agree": 14, "disagree": 0, "too_close_to_tell": 1}, "mean_difference": -0.122, "mean_absolute_difference_as_percent_of_the_mean_size": 1.1, "mean_absolute_difference_in_changes_between_members_as_percent_of_their_mean_size": 4.9}, "B2GP-PLYP-D3(BJ) against ωB97M-V": {"on_each_member's_sign": {"agree": 6, "disagree": 0}, "on_each_pair's_order": {"agree": 15, "disagree": 0}, "mean_difference": 0.035, "mean_absolute_difference_as_percent_of_the_mean_size": 0.5, "mean_absolute_difference_in_changes_between_members_as_percent_of_their_mean_size": 3.2}, "CCSD(T) against ωB97M-V": {"on_each_member's_sign": {"agree": 4, "disagree": 0}, "on_each_pair's_order": {"agree": 6, "disagree": 0}, "mean_difference": 0.188, "mean_absolute_difference_as_percent_of_the_mean_size": 1.5, "mean_absolute_difference_in_changes_between_members_as_percent_of_their_mean_size": 2.7}}}, {"quantity": "the threshold at 0 K of dissociative attachment, with the electron on what remains, in eV", "methods_and_checks": ["A threshold is the least energy that an electron has to bring for the parts at rest, with no barrier or resonance calculated, and a negative one means that the step gives out energy. Single points in PySCF, in a triple-zeta basis with diffuse functions (quadruple zeta for CCSD(T)), on ωB97X-D3(BJ) structures, with a shared spin–orbit shift and, unless the value is vertical, zero-point energy. A member may never have been made. Each ion has the lowest form that any start reached. Other isomers weren't searched for, and may lie lower. Thresholds of attachment aren't checked against measurements."], "members": [{"member": "e⁻ + SiH3(OiPr) → SiH3⁻ + OiPr (X = H)", "ωB97M-V": 3.31, "PBE0-D3(BJ)": 3.16, "r²SCAN-D4": 3.14, "B2GP-PLYP-D3(BJ)": 3.52, "CCSD(T)": 3.43}, {"member": "e⁻ + SiMe3(OiPr) → SiMe3⁻ + OiPr (X = Me)", "ωB97M-V": 4.24, "PBE0-D3(BJ)": 4.11, "r²SCAN-D4": 4.1, "B2GP-PLYP-D3(BJ)": 4.35, "CCSD(T)": 4.29}, {"member": "e⁻ + SiF3(OiPr) → SiF3⁻ + OiPr (X = F)", "ωB97M-V": 2.95, "PBE0-D3(BJ)": 2.9, "r²SCAN-D4": 2.99, "B2GP-PLYP-D3(BJ)": 3.17, "CCSD(T)": 3.2}, {"member": "e⁻ + SiCl3(OiPr) → SiCl3⁻ + OiPr (X = Cl)", "ωB97M-V": 2.12, "PBE0-D3(BJ)": 2.03, "r²SCAN-D4": 2.08, "B2GP-PLYP-D3(BJ)": 2.29, "CCSD(T)": 2.32}, {"member": "e⁻ + Si(NMe2)3(OiPr) → Si(NMe2)3⁻ + OiPr (X = NMe2, dimethylamido)", "ωB97M-V": 4.22, "PBE0-D3(BJ)": 4.08, "r²SCAN-D4": 4.03, "B2GP-PLYP-D3(BJ)": 4.36}, {"member": "e⁻ + Si(OMe)3(OiPr) → Si(OMe)3⁻ + OiPr (X = OMe, methoxo)", "ωB97M-V": 3.93, "PBE0-D3(BJ)": 3.82, "r²SCAN-D4": 3.83, "B2GP-PLYP-D3(BJ)": 4.12}], "agreement": {"margin": 0.05, "all methods": {"on_each_member's_sign": {"agree": 6, "disagree": 0}, "on_each_pair's_order": {"agree": 14, "disagree": 0, "too_close_to_tell": 1}}, "PBE0-D3(BJ) against ωB97M-V": {"on_each_member's_sign": {"agree": 6, "disagree": 0}, "on_each_pair's_order": {"agree": 14, "disagree": 0, "too_close_to_tell": 1}, "mean_difference": -0.112, "mean_absolute_difference_as_percent_of_the_mean_size": 3.2, "mean_absolute_difference_in_changes_between_members_as_percent_of_their_mean_size": 4.5}, "r²SCAN-D4 against ωB97M-V": {"on_each_member's_sign": {"agree": 6, "disagree": 0}, "on_each_pair's_order": {"agree": 14, "disagree": 0, "too_close_to_tell": 1}, "mean_difference": -0.1, "mean_absolute_difference_as_percent_of_the_mean_size": 3.3, "mean_absolute_difference_in_changes_between_members_as_percent_of_their_mean_size": 10.5}, "B2GP-PLYP-D3(BJ) against ωB97M-V": {"on_each_member's_sign": {"agree": 6, "disagree": 0}, "on_each_pair's_order": {"agree": 14, "disagree": 0, "too_close_to_tell": 1}, "mean_difference": 0.173, "mean_absolute_difference_as_percent_of_the_mean_size": 5.0, "mean_absolute_difference_in_changes_between_members_as_percent_of_their_mean_size": 5.2}, "CCSD(T) against ωB97M-V": {"on_each_member's_sign": {"agree": 4, "disagree": 0}, "on_each_pair's_order": {"agree": 6, "disagree": 0}, "mean_difference": 0.155, "mean_absolute_difference_as_percent_of_the_mean_size": 4.9, "mean_absolute_difference_in_changes_between_members_as_percent_of_their_mean_size": 10.1}}}]}